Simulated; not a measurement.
{"formula": "Sr3Bi2Se6", "space_group": "R-3m", "property": "one free layer's structure and bands, and the energy to peel it off the crystal", "method": {"name": "r²SCAN+rVV10, with HSE06 for the gap that is marked so", "program": "dft", "known_error": "In our tests its exfoliation energies lay within the wide scatter of measurements for three crystals and 35% under the one measurement for a fourth, the gaps of 11 monolayers were on average a fifth narrower than tunnelling spectra give on a substrate (which itself narrows them), and the ionisation energies of three dichalcogenides were within 0.15 eV of the usual values on a substrate, so that with the narrow gaps their affinities came out 0.4 to 0.6 eV too large, while wide-gap BN's ionisation energy was 1.5 eV too small. Those tests were all without HSE06."}, "notes": ["The layer's other figures leave out spin–orbit coupling.", "The shortest contact between the crystal's layers is Se–Se.", "The layer was relaxed with about 14 Å of vacuum between its images, keeping its symmetry, and wasn't tested for distortions or unstable vibrations. Its cell is converged to about 0.3% by its stress, with any steps made between relaxations in fixed cells.", "The space group and the ground state are the bulk crystal's, as are the sizes of the errors in the later notes, though their warnings about the method hold for the layer too.", "The remaining notes are on the crystal's structure and ground state.", "The ground state's two gaps alone don't show whether spin–orbit coupling has inverted the bands.", "Without spin–orbit coupling, the gap in r²SCAN+rVV10 of a compound of Pb, Bi or Po can be far wider than the real one, as it is in PbTe and Bi₂Te₃.", "With spin–orbit coupling a gap in r²SCAN+rVV10 is usually too narrow, unless the bands are inverted, so it needn't be nearer the real one than the gap without."], "caution": "Some of these results are doubtful; see the notes after them.", "values": {"exfoliation_energy_meV_per_Å2": 18.3, "exfoliation_energy_meV_per_atom": 27, "layer_band_gap_eV": 1.57, "layer_gap_is_direct": false, "layer_least_direct_gap_eV": 1.92, "layer_valence_top_at": "a point 0.3 of the way from Γ to K", "layer_conduction_bottom_at": "Γ", "layer_band_gap_hse06_eV": 1.85, "layer_band_gap_with_spin_orbit_eV": 0.99, "layer_ionisation_energy_eV": 6.53, "layer_electron_affinity_eV": 4.96, "layer_magnetic_order": "none", "layer_thickness_between_outermost_nuclei_Å": 17.8, "layer_strain_when_freed_percent": -0.2, "layer_spacing_in_the_crystal_Å": 20.48, "shortest_contact_between_layers_Å": 3.68}, "structure": {"free_layer": {"layer_group_in_its_standard_setting": "p-3m1", "cell": {"a": 4.287, "b": 4.287, "gamma": 120.0}, "columns": ["element", "x", "y", "height_Å"], "atoms": [["Sr", 0.3333, 0.6667, -3.688], ["Sr", 0.0, 0.0, 0.0], ["Sr", 0.6667, 0.3333, 3.688], ["Bi", 0.6667, 0.3333, -7.436], ["Bi", 0.3333, 0.6667, 7.436], ["Se", 0.3333, 0.6667, -8.898], ["Se", 0.0, 0.0, -5.519], ["Se", 0.6667, 0.3333, -1.843], ["Se", 0.3333, 0.6667, 1.843], ["Se", 0.0, 0.0, 5.519], ["Se", 0.6667, 0.3333, 8.898]], "relaxed_in": "r²SCAN+rVV10"}, "bulk_crystal": {"cell": {"a": 4.297, "c": 61.436}, "sites": [["Sr", "3a", 0, 0, 0], ["Sr", "6c", 0, 0, 0.2734], ["Bi", "6c", 0, 0, 0.4541], ["Se", "6c", 0, 0, 0.0896], ["Se", "6c", 0, 0, 0.1888], ["Se", "6c", 0, 0, 0.3633]], "relaxed_in": "r²SCAN+rVV10", "starting_structure": "a calculated one, made by putting other elements into a structure from the Materials Project or the Crystallography Open Database and relaxing it with the learned potential PET-OMat"}}, "ground_state": {"method": "r²SCAN+rVV10", "program": "dft", "energy_above_hull_meV_per_atom": 32, "magnetic_order": "none"}, "notes_on_the_results": {"notes": ["Where the edges lie is less sure than the gap, since other valleys may come close.", "In HSE06, by the DFT code, at the same positions and without spin–orbit coupling, the layer's gap is 1.85 eV, indirect by 0.37 eV. The crystal's gap in HSE06 is 1.24 eV.", "In the DFT code's r²SCAN+rVV10, the layer's gap is 0.99 eV with spin–orbit coupling and 1.57 eV without."]}, "run_times": {"this_property": ["r²SCAN+rVV10 single point, 8 runs (11 atoms): from 7 s to 26 s (both of those: 98 k-points) on 4 vCPUs, summing to 1.9 min.", "r²SCAN+rVV10 relaxation in a fixed cell, 3 runs (11 atoms, 49 k-points, cell with vacuum): from 7 s (5 steps) to 9 s (6 steps) on 16 vCPUs, summing to 23 s.", "r²SCAN+rVV10 single point with band energies, 2 runs (11 atoms, bands at 27 k-points, cell with vacuum): 8 s (36 k-points) and 8 s (27 k-points) on 16 vCPUs (AMD EPYC).", "r²SCAN+rVV10 single point with band energies, 2 runs (11 atoms, bands at 14 k-points, cell with vacuum): 16 s (36 k-points) and 22 s (27 k-points) on 4 vCPUs (AMD EPYC).", "HSE06 single point with band energies (11 atoms, 27 k-points, bands at 1 k-point, cell with vacuum): 30 s on 16 vCPUs (AMD EPYC).", "HSE06 single point (11 atoms, 49 k-points): 49 s on 16 vCPUs (Intel Xeon).", "r²SCAN+rVV10+SOC single point with band energies, 2 runs (11 atoms, 25 k-points, cell with vacuum): 15 s (with a search for the band edges over many further k-points) and 16 s (bands at 9 k-points) on 16 vCPUs (AMD EPYC).", "Together these used 50 vCPU-minutes."]}}